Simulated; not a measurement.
{"material": "amorphous SiO₂/largely crystalline HfO₂ with an oxide layer of 75% Be and 25% Ca", "family": "dipole layers between amorphous silica and largely crystalline hafnia", "design": {"dopant": "Be", "codopant": "Ca", "share": 25}, "added_cations_1e14_per_cm2": {"Be": 5.44, "Ca": 1.81}, "method": "Learned potentials made this structure. NEP89 quenched the two films, and PET-MAD relaxed them, and then, with every mass set to 25 u, melted the middle of the stack at 5000 K, held it at 3200 K for 4.5 ps, cooled it to 1400 K in 9 ps and then to 100 K, and relaxed it. r²SCAN at 500 eV (PAW, Γ point, dipole correction) then relaxed it for up to 12 steps, towards 0.12 eV/Å. Atoms tagged 0 stayed where the potentials put them, and those tagged 2 moved as one body. The undoped stacks' and crystalline oxides' values were calculated beforehand in the DFT code, with the same PAW files. A threshold shift is the vacuum step of a blank, which is the same stack with a layer of HfO₂, less this stack's.", "check_against_measurements": "This method missed its check: for six elements, differences between mean shifts were 0.32 V off, where 0.25 was allowed and predicting no change gives 0.44. That supports a large change's direction, and not its size. The other quantities are unchecked. No measured shift was compared for Be. No measured shift was compared for Ca.", "limits": "There is no silicon channel, gate metal or fixed charge, and the layer was put at the interface by hand. The potentials have no explicit long-range electrostatics. PET-MAD's energies favour large dipoles more than r²SCAN's do, so it probably exaggerates differences between layers. The slab's free faces can set its gap. The melt's height is fixed by an assumed volume for each oxide, which the added thickness mostly repeats.", "note": "This is one small glass. Its step scatters from glass to glass by 0.6 to 1.2 V, depending on the layer, so only the mean of many is a prediction. A state's shares are as the DFT code divides it among the atoms, and another division would give other shares.", "zero_of_the_shifts": "The blank only adds HfO₂ to HfO₂, which should shift nothing, yet its vacuum step lies 0.26 ± 0.05 V from that of the stack with no layer, for an unknown cause. So the zero of these shifts is unsure by about that much, and those from the blank were mostly more negative than the measured ones. This layer's mean shift is negative from the blank and positive from the stack with no layer, so the calculation doesn't show which way it moves a threshold.", "threshold_shift_of_all_cells_V": {"mean": -0.222, "standard_error": 0.069, "cells": 128, "mean_from_the_stack_with_no_layer": 0.042}, "r2SCAN": {"vacuum_step_hafnia_less_silica_eV": -0.552, "slab_gap_eV": 4.486, "highest_filled_state_shares": {"Si": 0.0, "O": 0.93, "Hf": 0.01, "Be": 0.04, "Ca": 0.02}, "lowest_empty_state_shares": {"Si": 0.0, "O": 0.41, "Hf": 0.58, "Be": 0.0, "Ca": 0.0}, "threshold_shift_V": -1.227, "largest_force_left_eV_per_angstrom": 0.085, "dopants": {"Be": {"effective_coordination_number": 2.87, "oxygen_bond_angstrom": 1.535, "share_of_its_oxygens_on_Si": 0.5, "share_of_its_oxygens_on_Hf": 0.36}, "Ca": {"effective_coordination_number": 4.19, "oxygen_bond_angstrom": 2.303, "share_of_its_oxygens_on_Si": 0.22, "share_of_its_oxygens_on_Hf": 0.56}}, "Si_O_Si_bridges": 44, "oxygens_on_one_Si": 8, "O_O_bonds": 0}, "structure_from_the_learned_potentials": {"cell_angstrom": [10.5, 10.5, 28.0], "elements": "Si O O Si O O O O O O O O O O Si O O O O Si O Si O Si O O O Si O O Si O Si Si O O O O O Si O O Si Si Si Si Si O O O O O O Si Si O O O Si Si Si Si O O O O O O Si Si O O O O O Hf O O Hf Hf O O O Hf Hf O Hf O Hf O O Hf O O O O O O O O O O Hf Hf O Hf O Hf Hf Hf O O Hf O O O O O O O O Hf O O O O O O Hf O O Hf O Hf Hf O Hf O Hf Hf Hf O O O O O O O O Be Ca Be O O Be O Ca Be Be Be", "tags": "0110000011001011011111110101001001100110111010111110011011000011000001101222211212122212221112222212212111211111211122111211212112221111222121221111111111111111", "positions_angstrom": [[5.218, 5.362, 8.032], [1.351, 6.195, 11.784], [8.117, 3.891, 9.316], [4.324, 3.213, 6.143], [1.137, 1.319, 5.958], [6.629, 0.207, 6.161], [0.399, 10.289, 8.113], [4.559, 6.758, 7.473], [2.408, 4.598, 9.968], [6.281, 2.24, 10.127], [2.836, 3.386, 5.501], [2.194, 7.564, 6.688], [0.854, 8.115, 9.962], [7.838, 1.337, 8.278], [1.673, 3.274, 9.371], [9.72, 5.992, 10.132], [4.456, 1.588, 6.271], [9.125, 9.254, 9.955], [6.214, 6.598, 11.717], [8.648, 1.462, 12.264], [5.335, 5.315, 9.632], [4.524, 9.682, 9.452], [3.778, 10.451, 10.623], [8.931, 4.952, 15.368], [0.028, 6.51, 5.54], [9.275, 10.44, 12.425], [10.154, 7.907, 7.694], [0.225, 6.979, 10.954], [5.563, 3.87, 5.267], [4.366, 4.037, 7.565], [3.154, 1.25, 11.271], [4.326, 9.26, 6.32], [7.028, 4.199, 5.968], [9.502, 4.714, 9.126], [9.862, 7.849, 12.116], [3.38, 8.829, 8.685], [7.637, 2.713, 6.177], [5.529, 8.681, 10.232], [9.196, 6.236, 14.463], [1.472, 2.885, 6.237], [3.892, 5.398, 11.923], [7.372, 8.845, 11.998], [5.903, 8.199, 11.76], [0.607, 7.782, 6.37], [2.369, 4.925, 11.58], [0.201, 0.11, 6.491], [8.882, 9.113, 11.579], [6.068, 4.06, 11.999], [2.168, 0.922, 12.488], [9.481, 2.428, 13.176], [4.862, 8.478, 12.92], [1.792, 2.91, 7.829], [9.182, 0.542, 6.18], [5.372, 5.33, 11.239], [7.794, 2.311, 9.551], [9.522, 5.233, 7.59], [7.027, 1.623, 12.571], [2.294, 2.011, 10.138], [10.381, 8.952, 8.926], [7.81, 1.194, 6.676], [5.103, 0.162, 6.713], [3.623, 8.076, 7.259], [0.098, 3.6, 9.539], [8.802, 1.747, 10.674], [5.194, 0.178, 8.32], [0.514, 9.245, 5.656], [6.644, 5.122, 7.263], [0.252, 3.848, 5.764], [9.777, 5.136, 6.002], [5.941, 2.459, 11.695], [1.9, 3.686, 12.449], [8.309, 4.967, 5.281], [0.1, 4.716, 19.099], [5.44, 8.524, 20.909], [5.441, 5.805, 20.724], [1.943, 7.06, 22.306], [1.942, 5.806, 20.724], [5.458, 2.339, 17.078], [8.96, 6.232, 18.671], [5.438, 1.804, 22.298], [7.219, 9.95, 19.087], [3.688, 0.511, 22.662], [3.62, 9.934, 18.923], [7.189, 9.642, 21.195], [0.19, 4.397, 21.212], [1.937, 3.279, 20.916], [3.848, 8.752, 17.202], [7.186, 2.952, 22.732], [8.937, 1.804, 22.3], [8.939, 3.283, 20.919], [5.543, 10.052, 17.096], [3.705, 3.496, 17.389], [7.167, 1.959, 18.85], [7.189, 8.206, 22.728], [1.933, 0.556, 20.711], [8.944, 5.811, 20.73], [8.936, 0.557, 20.711], [1.942, 8.526, 20.908], [3.743, 7.262, 18.726], [0.187, 2.951, 22.733], [5.438, 0.554, 20.71], [5.312, 4.853, 17.018], [3.689, 4.394, 21.205], [1.901, 0.81, 18.541], [0.247, 7.264, 18.793], [5.442, 6.141, 18.577], [3.691, 8.208, 22.727], [2.011, 6.163, 18.612], [7.1, 3.472, 17.317], [0.186, 3.524, 17.454], [7.183, 7.275, 18.922], [3.733, 4.74, 19.088], [5.44, 7.058, 22.307], [4.394, 2.098, 11.917], [3.414, 9.026, 15.196], [3.629, 1.957, 18.768], [7.186, 0.51, 22.667], [3.693, 5.763, 22.679], [0.704, 8.125, 14.825], [0.218, 1.972, 18.83], [1.864, 2.301, 16.94], [3.69, 9.643, 21.191], [7.213, 4.72, 18.95], [3.504, 3.406, 15.337], [7.191, 5.763, 22.685], [5.56, 7.568, 16.977], [8.941, 8.529, 20.917], [1.691, 10.12, 16.916], [8.925, 0.92, 18.583], [5.44, 3.278, 20.913], [0.198, 5.764, 22.688], [1.936, 1.804, 22.299], [9.13, 5.071, 17.035], [5.426, 0.899, 18.587], [7.22, 8.755, 17.487], [0.196, 9.907, 19.031], [0.191, 9.645, 21.193], [0.185, 0.51, 22.668], [8.943, 7.061, 22.313], [0.163, 8.725, 17.332], [7.189, 4.397, 21.21], [8.933, 10.08, 17.061], [3.687, 2.952, 22.728], [0.194, 8.207, 22.726], [3.33, 6.707, 14.551], [1.917, 4.766, 17.227], [10.219, 3.92, 15.272], [7.452, 4.291, 15.35], [8.898, 7.623, 17.087], [10.157, 7.307, 14.11], [1.67, 10.227, 14.477], [4.0, 8.042, 14.11], [1.224, 2.041, 14.457], [8.906, 2.462, 17.149], [2.194, 7.501, 15.317], [1.998, 7.536, 16.944], [4.821, 5.04, 14.643], [10.356, 2.767, 14.314], [2.226, 2.642, 15.446], [1.731, 2.305, 13.018]]}, "structure_after_r2SCAN": {"cell_angstrom": [10.5, 10.5, 28.0], "elements": "Si O O Si O O O O O O O O O O Si O O O O Si O Si O Si O O O Si O O Si O Si Si O O O O O Si O O Si Si Si Si Si O O O O O O Si Si O O O Si Si Si Si O O O O O O Si Si O O O O O Hf O O Hf Hf O O O Hf Hf O Hf O Hf O O Hf O O O O O O O O O O Hf Hf O Hf O Hf Hf Hf O O Hf O O O O O O O O Hf O O O O O O Hf O O Hf O Hf Hf O Hf O Hf Hf Hf O O O O O O O O Be Ca Be O O Be O Ca Be Be Be", "tags": "0110000011001011011111110101001001100110111010111110011011000011000001101222211212122212221112222212212111211111211122111211212112221111222121221111111111111111", "positions_angstrom": [[5.218, 5.362, 8.032], [1.379, 6.338, 11.726], [8.135, 3.915, 9.312], [4.324, 3.213, 6.143], [1.137, 1.319, 5.958], [6.629, 0.207, 6.161], [0.399, 10.289, 8.113], [4.559, 6.758, 7.473], [2.449, 4.791, 9.83], [6.274, 2.281, 10.112], [2.836, 3.386, 5.501], [2.194, 7.564, 6.688], [0.876, 8.164, 9.937], [7.838, 1.337, 8.278], [1.728, 3.404, 9.34], [9.694, 6.064, 10.124], [4.456, 1.588, 6.271], [9.12, 9.305, 9.921], [6.229, 6.7, 11.736], [8.656, 1.57, 12.239], [5.386, 5.371, 9.62], [4.479, 9.731, 9.465], [3.682, 10.52, 10.597], [8.741, 5.48, 15.173], [0.028, 6.51, 5.54], [9.292, 10.547, 12.414], [10.154, 7.907, 7.694], [0.21, 7.057, 10.924], [5.563, 3.87, 5.267], [4.366, 4.037, 7.565], [3.158, 1.367, 11.261], [4.326, 9.26, 6.32], [7.028, 4.199, 5.968], [9.509, 4.757, 9.139], [9.863, 7.976, 12.052], [3.38, 8.829, 8.685], [7.637, 2.713, 6.177], [5.494, 8.768, 10.272], [9.029, 6.708, 14.214], [1.472, 2.885, 6.237], [3.918, 5.56, 11.866], [7.383, 8.964, 11.976], [5.911, 8.307, 11.789], [0.607, 7.782, 6.37], [2.408, 5.106, 11.451], [0.201, 0.11, 6.491], [8.878, 9.24, 11.541], [6.082, 4.134, 11.94], [2.075, 1.154, 12.418], [9.456, 2.61, 13.091], [4.919, 8.613, 12.974], [1.792, 2.91, 7.829], [9.182, 0.542, 6.18], [5.416, 5.426, 11.222], [7.785, 2.337, 9.532], [9.522, 5.233, 7.59], [7.041, 1.694, 12.551], [2.439, 2.196, 10.094], [10.381, 8.952, 8.926], [7.81, 1.194, 6.676], [5.103, 0.162, 6.713], [3.623, 8.076, 7.259], [0.152, 3.699, 9.566], [8.808, 1.776, 10.638], [5.194, 0.178, 8.32], [0.514, 9.245, 5.656], [6.644, 5.122, 7.263], [0.252, 3.848, 5.764], [9.777, 5.136, 6.002], [5.95, 2.529, 11.684], [1.892, 3.86, 12.248], [8.309, 4.967, 5.281], [-0.123, 5.478, 18.924], [5.221, 9.339, 20.75], [5.223, 6.62, 20.565], [1.725, 7.875, 22.147], [1.724, 6.621, 20.565], [5.236, 3.064, 16.933], [8.735, 6.946, 18.478], [5.219, 2.619, 22.138], [7.005, 10.726, 18.921], [3.47, 1.326, 22.503], [3.408, 10.712, 18.767], [6.97, 10.457, 21.035], [-0.028, 5.212, 21.053], [1.719, 4.094, 20.756], [3.634, 9.497, 17.019], [6.968, 3.767, 22.573], [8.718, 2.619, 22.141], [8.721, 4.098, 20.76], [5.322, 10.783, 16.961], [3.489, 4.24, 17.25], [6.938, 2.729, 18.716], [6.97, 9.021, 22.569], [1.715, 1.371, 20.552], [8.725, 6.626, 20.571], [8.718, 1.372, 20.552], [1.723, 9.341, 20.749], [3.512, 8.029, 18.535], [-0.031, 3.766, 22.574], [5.22, 1.368, 20.551], [5.121, 5.577, 16.876], [3.471, 5.209, 21.045], [1.71, 1.55, 18.388], [0.013, 8.016, 18.688], [5.225, 6.915, 18.409], [3.473, 9.023, 22.568], [1.782, 6.9, 18.447], [6.874, 4.186, 17.191], [-0.011, 4.23, 17.31], [6.972, 8.042, 18.763], [3.511, 5.527, 18.918], [5.222, 7.873, 22.148], [4.426, 2.12, 11.948], [3.379, 9.711, 15.009], [3.411, 2.733, 18.642], [6.968, 1.325, 22.508], [3.475, 6.578, 22.52], [0.596, 8.523, 14.52], [0.018, 2.724, 18.688], [1.671, 3.007, 16.804], [3.472, 10.458, 21.031], [7.022, 5.498, 18.776], [3.319, 4.083, 15.199], [6.972, 6.578, 22.525], [5.36, 8.297, 16.81], [8.722, 9.344, 20.757], [1.52, 10.784, 16.774], [8.705, 1.676, 18.437], [5.222, 4.093, 20.754], [-0.021, 6.579, 22.528], [1.718, 2.619, 22.14], [8.967, 5.759, 16.81], [5.202, 1.645, 18.436], [7.004, 9.498, 17.335], [-0.013, 10.686, 18.887], [-0.027, 10.46, 21.033], [-0.033, 1.325, 22.508], [8.724, 7.876, 22.154], [-0.069, 9.453, 17.262], [6.971, 5.212, 21.05], [8.74, 10.809, 16.929], [3.469, 3.767, 22.569], [-0.024, 9.022, 22.567], [3.14, 7.255, 14.561], [1.693, 5.488, 17.06], [9.999, 4.398, 15.077], [7.236, 4.881, 15.182], [8.692, 8.34, 16.926], [10.046, 7.716, 13.812], [1.482, 10.645, 14.385], [3.873, 8.541, 14.111], [1.152, 2.504, 14.359], [8.685, 3.183, 17.03], [1.882, 7.874, 15.213], [1.719, 8.22, 16.78], [4.712, 5.674, 14.533], [10.253, 3.182, 14.205], [2.094, 3.239, 15.314], [1.658, 2.556, 12.912]]}, "run_times": ["melt and quench of 2 cells with the learned potential PET-MAD, 64 runs (160 atoms): 3,147 to 11,234 s each on 4 vCPUs (AMD EPYC, Intel Xeon).", "r²SCAN relaxation, 128 runs (160 atoms): 100 to 1,109 s each on 16 vCPUs (AMD EPYC, Intel Xeon).", "HSE06 single point, 4 runs (160 atoms): 388 to 697 s each on 16 vCPUs (AMD EPYC, Intel Xeon)."]}